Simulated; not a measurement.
{"conductor": "CuAl2 (θ phase)", "grain_boundary": "asymmetric 31° boundary (-5 -3 4)/(-3 2 1)", "guest": "F", "series": ["3.63 guests per nm² at the asymmetric 31° boundary (-5 -3 4)/(-3 2 1) of CuAl2 (θ phase)"], "method_of_the_energies": "Plane-wave PAW DFT in our DFT code, at 0 K, without vibrations or spin–orbit coupling. The periodic cell has 236 atoms, and two boundaries about 15 Å apart, which an inversion makes alike. r²SCAN relaxed its atoms (to 0.015 eV/Å, on a coarser mesh, and without the program's test for saddles) and its third vector. The energies are single points on a mesh of 18 k-points in the whole zone, in a single layer along the normal, with a Gaussian smearing of 0.15 eV extrapolated to none, and with the search for lower electronic states on. Those in PBEsol and RPBE are on r²SCAN's structures, scaled evenly to each method's own bulk volume. The plane waves fade out smoothly around 570 eV in r²SCAN, 510 eV in PBEsol and 510 eV in RPBE. The segregation energy is the mean cost of moving a guest to the boundary from the perfect crystal, so a negative one favours the boundary. In the perfect crystal the guest is taken as an added atom, and has the lowest of 2 forms that r²SCAN relaxed, in holes that a learned potential proposed. That cell is fixed, and has 144 sites and 66 k-points. Any of the host's formula units that are gained or lost count at the bulk's energy. The clean boundary has the same cutoffs and k-points.", "method_of_the_resistance": "Landauer transmission at zero bias between two semi-infinite perfect crystals, from plane-wave PAW DFT in our DFT code, in r²SCAN, PBEsol and LAK (the meta-GGA of Lebeda, Aschebrock and Kümmel), all on one structure. The junction's potential comes from a slab of 346 atoms, with about 15 Å or more of each crystal, k-points that span 38 Å or more, a Gaussian smearing of 0.1 eV and no search for lower electronic states. Each crystal's potential comes from a bulk run of its own. The plane waves fade out smoothly around 570 eV in r²SCAN, 510 eV in PBEsol and 570 eV in LAK. The conductance per area, G, is averaged over the electrons' energies at 300 K, with the atoms at rest, and is summed over 42 inequivalent k-points in r²SCAN, on a fixed mesh of 10×8. With G₁ and G₂ the perfect crystals' ballistic conductances, the specific resistance is 1/G − (1/G₁ + 1/G₂)/2, a formula that takes the arriving electrons' directions to be randomised. 1 fΩ m² is 10⁻¹⁵ Ω m². The junction is one boundary of the periodic cell, cut midway to the next on each side, and not relaxed again. The program's second, refined self-consistent run was left out.", "structure_found_by": "The clean boundary is the lowest that r²SCAN relaxed after a search on learned potentials. Each of its repeats was given 4 guests. 4 independent searches, and one more from their best, made 13,075 trials on the learned NEP89 and PET-MAD-XS, many with annealing, that varied the guests' places and the host's atoms. The learned PET-MAD ranked the best, and another learned potential annealed the lowest again. r²SCAN relaxed 19 candidates, and this is the lowest that ended soundly, as the relaxation's mesh ranked them. No larger repeat was tried, and the search kept the boundary to a layer about 10 Å thick. The host could rebuild, so the added resistance includes any change of the host's own form, and the segregation energy any gain that the clean boundary's search had missed.", "tests": "For three lone O and C atoms at such boundaries in Ru and Cu, finer meshes at the boundary changed the segregation energy by at most 0.025 eV (2.5%). A finer sum over k-points, with 15 Å of each crystal in place of 11, changed the added resistance by at most 3% of itself. Thicker grains weren't tested with a guest. Without one, grains about 1.7 times as thick changed the resistance by 7% in MoSi2, by 4% in Cu and by under 2% in seven other conductors. On 15 ordered grain boundaries in 11 conductors, 25 Å of each crystal in the slab changed the resistance by at most 0.5%. As a second code, SIESTA with TBtrans repeated 21 of our smaller general boundaries and faults in PBEsol, on the same structures and by the same formula. Of those, 9 had guests, and all were drawn at random. Our DFT code's whole resistance differed from SIESTA's by a median 0.9%, and by at most 19%.", "lab_check": "We found no usable measurement of what a known amount of an impurity adds to a boundary's resistance. On elemental metals' clean boundaries this method missed its lab check, as in earlier studies, since real polycrystals resisted up to several times as much. These energies haven't been compared with measurements.", "geometry": {"chosen": "At random, from the boundaries with unlike planes on the two sides that fit a small periodic cell, are turned by over 15° and lie over 10° from a symmetric one. It stands for a general boundary, but isn't a draw from a real film's.", "lower grain": {"plane": "(-5 -3 4)", "along_x": "[1 -3 -1]"}, "upper grain": {"plane": "(-3 2 1)", "along_x": "[-1 -1 -1]"}, "disorientation_deg": 31, "that_smallest_equivalent_rotation's_axis_from_the_boundary's_normal_deg": 90, "largest_strain_of_either_grain_in_the_plane_percent": 0.4, "r²SCAN_lattice_constants_A": [6.001, 6.001, 4.8]}, "doubts": ["Some of these results are doubtful; see the notes after them."], "guests_per_nm2": 3.63, "segregation_energy_eV": {"r²SCAN": -0.71, "PBEsol": -0.54, "RPBE": -0.63}, "resistance": {"r²SCAN": {"specific_resistance_fOhm_m2": 1.33, "conductance_per_fOhm_m2": 0.4196, "perfect_crystal's_ballistic_conductance_per_fOhm_m2": {"lower grain": 0.962, "upper grain": 0.933}, "percent_of_channels_reflected": {"lower grain": 56.4, "upper grain": 55.0}, "percent_that_must_reflect_for_want_of_a_channel_at_the_same_wavevector_of_this_cell": {"lower grain": 7.0, "upper grain": 4.0}, "change_in_the_resistance_on_every_other_k_point_percent": 0.2}, "PBEsol": {"specific_resistance_fOhm_m2": 1.25, "conductance_per_fOhm_m2": 0.4411, "perfect_crystal's_ballistic_conductance_per_fOhm_m2": {"lower grain": 0.995, "upper grain": 0.964}, "percent_of_channels_reflected": {"lower grain": 55.7, "upper grain": 54.2}, "percent_that_must_reflect_for_want_of_a_channel_at_the_same_wavevector_of_this_cell": {"lower grain": 6.0, "upper grain": 3.0}, "change_in_the_resistance_on_every_other_k_point_percent": 0.5}, "LAK": {"specific_resistance_fOhm_m2": 1.37, "conductance_per_fOhm_m2": 0.4086, "perfect_crystal's_ballistic_conductance_per_fOhm_m2": {"lower grain": 0.944, "upper grain": 0.915}, "percent_of_channels_reflected": {"lower grain": 56.7, "upper grain": 55.3}, "percent_that_must_reflect_for_want_of_a_channel_at_the_same_wavevector_of_this_cell": {"lower grain": 7.0, "upper grain": 4.0}, "change_in_the_resistance_on_every_other_k_point_percent": 0.1}}, "its_range_across_methods_as_percent_of_their_mean": 9.5, "resistivity_that_one_such_boundary_across_a_line_every_10_nm_would_add_uOhm_cm": {"r²SCAN": 13.3, "PBEsol": 12.5, "LAK": 13.7}, "the_clean_boundary": {"r²SCAN_energy_J_m2": 0.49, "specific_resistance_fOhm_m2": {"r²SCAN": 0.999, "PBEsol": 0.932, "LAK": 1.03}}, "added_resistance": {"fOhm_m2": {"r²SCAN": 0.328, "PBEsol": 0.314, "LAK": 0.337}, "as_percent_of_the_clean": {"r²SCAN": 32.8, "PBEsol": 33.7, "LAK": 32.6}, "agreement": "Every method has the resistance rise.", "fOhm_m2_on_every_other_k_point": {"r²SCAN": 0.325, "PBEsol": 0.304, "LAK": 0.334}}, "the_boundary": {"about": "In r²SCAN, against the perfect crystal with as many atoms. An atom is disturbed if its dozen or so nearest neighbours lie, as a root mean square, over 0.24 Å from their places on either side, where one of the wrong element counts as missing. Those counts, the distances and the holes are of the host's atoms alone. A guest's neighbours reach to 1.25 times its shortest bond to another element, allowing for the atoms' sizes.", "guests": [{"height_over_the_boundary's_plane_A": 2.0, "neighbours_A": [["Al", 1.82], ["Al", 1.83]], "Voronoi_volume_A3": 14.5}, {"height_over_the_boundary's_plane_A": 1.0, "neighbours_A": [["Al", 1.79], ["Al", 1.85]], "Voronoi_volume_A3": 15.0}, {"height_over_the_boundary's_plane_A": 0.8, "neighbours_A": [["Al", 1.77], ["Al", 1.86]], "Voronoi_volume_A3": 14.8}, {"height_over_the_boundary's_plane_A": -0.7, "neighbours_A": [["Al", 1.76], ["Al", 1.85]], "Voronoi_volume_A3": 14.7}], "the_guest_in_the_bulk": {"sort": "an added atom", "neighbours_A": [["Al", 1.77], ["Al", 1.77]], "Voronoi_volume_A3": 12.8}, "host's_atoms_gained_by_each_repeat": -3, "with_the_guests": {"repeat's_area_A2": 110.3, "excess_volume_A3_per_A2": 0.57, "disturbed_atoms_per_nm2": 53.5, "thickness_of_their_layer_A": 10.1, "change_in_pairs_within_2.96_A_per_nm2": {"Al–Al": 21.8, "Al–Cu": -6.3, "Cu–Cu": 0.0}, "shortest_distances_A": {"Al–Al": {"here": 2.62, "in_the_bulk": 2.7}, "Al–Cu": {"here": 2.3, "in_the_bulk": 2.56}, "Cu–Cu": {"here": 2.37, "in_the_bulk": 2.4}}, "roomiest_hole's_distance_to_its_atoms_A": {"here": 2.79, "in_the_bulk": 1.85}}, "clean": {"repeat's_area_A2": 110.3, "excess_volume_A3_per_A2": 0.05, "disturbed_atoms_per_nm2": 42.6, "thickness_of_their_layer_A": 7.5, "change_in_pairs_within_2.96_A_per_nm2": {"Al–Al": 19.9, "Al–Cu": -2.7, "Cu–Cu": -0.9}, "shortest_distances_A": {"Al–Al": {"here": 2.62, "in_the_bulk": 2.7}, "Al–Cu": {"here": 2.34, "in_the_bulk": 2.56}, "Cu–Cu": {"here": 2.35, "in_the_bulk": 2.4}}, "roomiest_hole's_distance_to_its_atoms_A": {"here": 2.13, "in_the_bulk": 1.85}}}, "structure": {"repeat_in_the_plane_A": [[9.7691, 0.0, 0.0], [3.799, 11.289, 0.0]], "lower_crystal": {"fills_the_heights_below_A": 0.0, "vectors_A": [[-9.7691, 0.0, 0.0], [-3.799, -11.289, 0.0], [3.1029, 3.6834, 0.7826]], "atoms_A": [["Cu", 10.455, 4.427, 2.738], ["Cu", 9.874, 6.146, 4.306], ["Al", 7.407, 4.382, -0.218], ["Al", 11.671, 6.669, 2.565], ["Al", 10.498, 5.018, 0.249], ["Al", 8.58, 6.032, 2.099]]}, "atoms_between_A": [["Al", 6.172, 6.901, 0.202], ["Al", 10.504, 5.02, 0.252], ["Cu", 4.933, 4.653, 0.368], ["Cu", 11.72, 10.305, 0.407], ["Al", 6.19, 9.968, 0.528], ["Al", 10.514, 8.071, 0.569], ["Al", 9.25, 10.601, 1.005], ["Al", 3.842, 8.708, 1.013], ["Cu", 1.257, 2.701, 1.167], ["Cu", 8.051, 8.374, 1.179], ["Al", 5.459, 2.329, 1.296], ["Al", 9.815, 0.456, 1.345], ["Al", 8.573, 2.967, 1.78], ["Al", 3.104, 1.086, 1.836], ["Cu", 4.368, 6.392, 1.922], ["Cu", 7.341, 0.735, 1.969], ["Al", 8.578, 6.056, 2.086], ["Al", 3.125, 4.163, 2.099], ["Al", 6.247, 4.775, 2.54], ["Al", 11.674, 6.66, 2.556], ["Cu", 10.438, 4.435, 2.731], ["Cu", 7.453, 10.08, 2.776], ["Al", 6.239, 7.842, 2.886], ["Al", 11.694, 9.726, 2.908], ["Al", 5.003, 10.359, 3.349], ["Al", 9.322, 8.494, 3.397], ["Cu", 6.752, 2.488, 3.486], ["Cu", 3.795, 8.115, 3.502], ["Al", 1.164, 2.129, 3.647], ["Al", 5.523, 0.263, 3.69], ["Al", 4.257, 2.729, 3.992], ["Al", 8.625, 0.847, 4.169], ["Cu", 9.827, 6.174, 4.262], ["Al", 4.327, 5.759, 4.355], ["Cu", 3.029, 0.535, 4.37], ["Al", 8.644, 3.871, 4.457], ["Al", 7.363, 6.426, 4.877], ["Cu", 6.198, 4.271, 5.039], ["Al", 1.82, 4.602, 5.047], ["Cu", 13.042, 9.875, 5.109], ["Al", 11.687, 7.696, 5.132], ["Al", 7.495, 9.542, 5.269], ["Al", 5.16, 8.081, 5.674], ["Al", 10.551, 10.165, 5.697], ["Cu", 9.287, 7.902, 5.886], ["Cu", 2.327, 2.338, 5.913], ["Al", 6.787, 2.003, 5.941], ["Al", 1.138, 0.187, 5.96], ["Al", 4.19, 3.787, 6.385], ["Al", 4.457, 0.697, 6.392], ["Al", 9.677, 2.595, 6.631], ["Al", 9.282, 5.549, 6.68], ["Cu", 8.493, 0.312, 6.776], ["Al", 3.309, 6.259, 6.906], ["Al", 3.264, 9.009, 7.38], ["Al", 7.339, 7.824, 7.437], ["Cu", 8.896, 9.783, 7.487], ["F", 5.56, 10.729, 7.532], ["Al", 6.618, 4.662, 7.551], ["Al", 10.777, 7.581, 7.835], ["Al", 1.665, 4.391, 7.891], ["Cu", 5.345, 2.391, 7.979], ["Cu", 5.163, 7.084, 8.224], ["Al", 7.645, 1.952, 8.577], ["Cu", 8.968, 4.123, 8.637], ["Cu", 4.23, 4.531, 8.668], ["Al", 11.152, 10.332, 8.704], ["F", 0.72, 1.121, 9.118], ["F", 3.16, 0.488, 9.251], ["Al", 5.406, 10.888, 9.274], ["Al", 4.998, 0.314, 9.3], ["Cu", 7.602, 6.169, 9.365], ["Cu", 2.738, 6.233, 9.444], ["Al", 8.853, 8.502, 9.66], ["Al", 3.983, 8.492, 9.921], ["Al", 10.035, 5.935, 10.126], ["Cu", 6.452, 8.206, 10.208], ["Al", 9.836, 2.447, 10.245], ["Cu", 11.299, 8.197, 10.256], ["F", 1.809, 2.964, 10.277], ["Al", 5.355, 2.883, 10.427], ["Al", 5.273, 5.936, 10.441], ["Al", 7.683, 4.13, 10.896], ["Al", 2.982, 4.217, 10.917], ["Cu", 10.135, 10.159, 11.049], ["Al", 7.578, 1.05, 11.173], ["Cu", 5.232, 10.017, 11.392], ["Al", 7.74, 9.676, 11.856], ["Cu", 5.132, 0.753, 11.874], ["Al", 2.671, 0.773, 11.881], ["Al", 12.495, 9.835, 11.934], ["Al", 7.671, 6.723, 11.967], ["Al", 2.739, 6.759, 11.992], ["Cu", 9.985, 0.7, 12.083], ["Al", 10.052, 8.021, 12.513], ["Al", 5.157, 7.918, 12.606], ["Cu", 8.871, 2.714, 12.656], ["Cu", 3.958, 2.696, 12.687], ["Al", 10.038, 4.986, 12.692], ["Al", 5.195, 4.87, 12.864], ["Al", 6.409, 2.383, 13.402], ["Cu", 2.706, 4.62, 13.409], ["Cu", 7.635, 4.609, 13.453], ["Al", 1.432, 2.472, 13.556], ["Al", 10.185, 10.638, 13.607], ["Al", 5.305, 10.602, 13.82], ["Al", 3.931, 0.606, 14.215], ["Al", 8.723, 0.582, 14.222], ["Cu", 11.307, 6.557, 14.231], ["Cu", 6.436, 6.547, 14.258], ["Al", 7.682, 8.765, 14.367], ["Al", 12.558, 8.775, 14.387], ["Al", 8.882, 6.27, 14.92], ["Al", 3.963, 6.246, 14.98], ["Cu", 10.132, 8.523, 15.007], ["Cu", 5.216, 8.479, 15.094], ["Al", 3.984, 3.233, 15.214], ["Al", 8.863, 3.215, 15.22]], "upper_crystal": {"fills_the_heights_above_A": 15.464, "vectors_A": [[-4.8846, 0.0, 0.0], [1.0856, -11.289, 0.0], [-2.3837, 3.8727, 1.57]], "atoms_A": [["Cu", 11.305, 6.571, 14.288], ["Cu", 10.116, 8.51, 15.071], ["Al", 8.883, 3.217, 15.215], ["Al", 10.037, 7.99, 12.574], ["Al", 10.056, 4.924, 12.789], ["Al", 8.864, 6.283, 14.999]]}}, "notes_on_the_results": {"doubts": ["The host has changed its form, which the added resistance includes. With the guests taken out again, r²SCAN relaxes it to 1.22 eV a repeat above the clean form, where it has 1.14 fΩ m² against the clean form's 0.999.", "Atoms in the middle between the two boundaries lie up to 0.2 Å from the crystal's sites, so the junction is strained where it meets the perfect crystals, and a longer cell may give other values.", "In r²SCAN, PBEsol and LAK: a crystal's potential in the slab strays from its bulk's by over 0.15 eV somewhere, so the slab may be too short."]}, "run_times": ["search for the boundary's low forms, on the learned potentials NEP89, PET-MAD-XS and PET-MAD, 5 runs: 5,621 to 5,696 s each on 32 vCPUs (AMD EPYC, Intel Xeon).", "anneals by molecular dynamics, and relaxations with a learned potential, and not DFT, 2 runs (236 to 242 atoms): 643 to 679 s each on one shared H100.", "r²SCAN relaxation of a form of the boundary, in our DFT code, 19 runs (236 to 242 atoms): 173 to 861 s each on 16 vCPUs (AMD EPYC, AMD EPYC 9R45, Intel Xeon, Intel Xeon 6975P-C, Intel Xeon Platinum 8488C).", "r²SCAN single points of the grains' perfect crystals, in our DFT code, 2 runs (6 atoms): 7 to 16 s each on one H100.", "r²SCAN relaxation of the clean boundary, in our DFT code (234 atoms): 10 s on one H100.", "relaxations of the guest in the perfect crystal's holes, on the learned potential PET-MAD (145 atoms): 137 s on 32 vCPUs (Intel Xeon).", "r²SCAN relaxation of the guest in the perfect crystal, in our DFT code, 2 runs (145 atoms): 10 to 11 s each on one H100.", "r²SCAN single point of the perfect supercell, in our DFT code, 2 runs (144 atoms): 7 to 51 s each on one H100.", "r²SCAN single point of the guest in the perfect crystal, in our DFT code (145 atoms): 63 s on one H100.", "PBEsol relaxation of the bulk, in our DFT code (6 atoms): 36 s on 16 vCPUs (AMD EPYC).", "PBEsol single point of the guest in the perfect crystal, in our DFT code (145 atoms): 34 s on one H100.", "PBEsol single point of the perfect supercell, in our DFT code (144 atoms): 23 s on one H200.", "RPBE relaxation of the bulk, in our DFT code (6 atoms): 35 s on 16 vCPUs (AMD EPYC).", "RPBE single point of the guest in the perfect crystal, in our DFT code (145 atoms): 37 s on one H100.", "RPBE single point of the perfect supercell, in our DFT code (144 atoms): 26 s on one H200.", "r²SCAN single point of the bicrystal with its guests, in our DFT code (236 atoms): 64 s on one H100.", "PBEsol single point of the bicrystal with its guests, in our DFT code (236 atoms): 27 s on one H100.", "PBEsol single points of the grains' perfect crystals, in our DFT code (6 atoms): 13 s on one H100.", "RPBE single point of the bicrystal with its guests, in our DFT code (236 atoms): 36 s on one H100.", "RPBE single points of the grains' perfect crystals, in our DFT code (6 atoms): 15 s on one H100.", "r²SCAN single point of the bicrystal, in our DFT code (234 atoms): 57 s on one H100.", "PBEsol single point of the bicrystal, in our DFT code (234 atoms): 30 s on one H100.", "RPBE single point of the bicrystal, in our DFT code (234 atoms): 33 s on one H100.", "r²SCAN transmission in our DFT code, 3 runs (342 to 346 atoms): 163 to 186 s each on one H100.", "PBEsol transmission in our DFT code, 2 runs (345 to 346 atoms): 131 s each on one H100.", "LAK transmission in our DFT code, 2 runs (345 to 346 atoms): 161 to 168 s each on one H100.", "r²SCAN relaxation of the boundary with its guests taken out again, in our DFT code (228 atoms): 21 s on one H100."]}